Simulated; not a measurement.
{"formula": "Ag2SnSe3", "space_group": "Imm2", "property": "core-level shift in X-ray photoemission", "of": {"line": "Sn 3d", "reference": "white tin, in space group 141"}, "method": {"name": "r²SCAN without spin–orbit coupling, with a core electron lifted to the Fermi level on one atom in a supercell of 48 atoms, and the valence electrons relaxed (ΔSCF). Our own script subtracts the reference crystal's result", "program": "VASP 6.6.1", "known_error": "In our tests on 43 lines of metals it missed the measured shifts by 0.3 eV on average, and Pd's and Pt's in intermetallics were about 0.6 too high."}, "notes": ["A positive shift is a higher binding energy than the reference's. The initial-state part is from the level's depth in the ground state, and the screening part is positive where the hole is screened less well than in the reference. Satellites, vibrations and surfaces are left out.", "The level's depth is from the crystal's own cell, and the screening part from two runs of the supercell with the same settings, with the hole and without. There the hole's atom is a species of its own, and the others may have softer PAW files.", "The reference was calculated at its measured structure.", "The remaining notes are on the crystal's structure and ground state.", "r²SCAN+rVV10 puts Cu's and Ag's filled d levels too high, so such a compound's gap is typically 0.6 to 1.1 eV too narrow, and can close."], "caution": "The crystal's structure or ground state is in some doubt; see the notes after the results.", "structure": {"cell": {"a": 4.216, "b": 12.638, "c": 6.156}, "sites": [["Ag", "4d", 0, 0.3357, 0], ["Sn", "2a", 0, 0, 0.0338], ["Se", "2b", 0, 0.5, 0.2707], ["Se", "4d", 0, 0.1679, 0.2512]], "relaxed_in": "r²SCAN+rVV10", "starting_structure": "a calculated one from the Open Quantum Materials Database"}, "values": {"binding_energy_from_the_fermi_level_eV": 486.13, "binding_energy_shift_eV": 1.23, "initial_state_part_eV": 0.85, "screening_part_eV": 0.38, "counted_from": "the Fermi level", "reference_counted_from": "the Fermi level"}, "ground_state": {"method": "r²SCAN+rVV10", "program": "our DFT code", "energy_above_hull_meV_per_atom": 34, "magnetic_order": "none"}, "notes_on_the_results": {"notes": ["The remaining notes are on the crystal's structure and ground state.", "Another structure of this formula, one built by analogy in space group Cc, lies 16 meV per atom below the crystal."]}, "run_times": {"this_property": ["VASP, r²SCAN ground state with its core levels, 2 runs: 51 s (2 atoms, 4,320 k-points) and 92 s (6 atoms, 540 k-points) on 16 vCPUs (AMD EPYC).", "VASP, r²SCAN ΔSCF core-level binding energy from a ground state and a core-hole run, 2 runs (3×3×3 k-mesh): 2.8 min (32 atoms) and 7.5 min (48 atoms) on 16 vCPUs (AMD EPYC).", "Together these used 3.4 vCPU-hours.", "Its runs, timed or not, include those on its reference."]}}